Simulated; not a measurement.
{"formula": "ThWB4", "space_group": "Cmmm", "property": "electric field gradients and quadrupole couplings", "method": {"name": "r²SCAN", "program": "dft", "known_error": "In our tests on 74 crystals, 83 quadrupole couplings of various elements lay typically 10% from the measured ones, and within 25% four times in five, though small ones can be far off."}, "notes": ["The gradients are for atoms at rest. Vzz is the tensor's principal value of largest size. A coupling is the size of eQVzz/h, for the isotope's tabulated quadrupole moment Q (Stone, IAEA, INDC(NDS)-0833, 2021). A site's number counts its element's sites in the structure's order.", "Spin–orbit coupling is left out, which can move the gradients at and beside Th and W. In our tests it moved some heavy elements' by next to nothing, and Bi's in Bi₂Se₃ by over half.", "We haven't compared a gradient at Th and W with measurement, so the known error doesn't cover it."], "caution": "Some of these results are doubtful; see the notes after them.", "values": {"sites": {"Th": {"Vzz_1e21_V_per_m2": -11.1, "asymmetry": 0.83, "isotope": "229Th", "quadrupole_coupling_size_MHz": 837, "highest_NQR_line_MHz": 227}, "W": {"Vzz_1e21_V_per_m2": -6.88, "asymmetry": 0.74}, "B1": {"Vzz_1e21_V_per_m2": -0.43, "asymmetry": 0.74, "Vzz_axis": "along c", "isotope": "11B", "quadrupole_coupling_size_MHz": 0.425, "highest_NQR_line_MHz": 0.231}, "B2": {"Vzz_1e21_V_per_m2": 0.57, "asymmetry": 0.17, "Vzz_axis": "along c", "isotope": "11B", "quadrupole_coupling_size_MHz": 0.559, "highest_NQR_line_MHz": 0.281}, "B3": {"Vzz_1e21_V_per_m2": -0.37, "asymmetry": 0.28, "Vzz_axis": "at 19° to its shortest bond (to B)", "isotope": "11B", "quadrupole_coupling_size_MHz": 0.359, "highest_NQR_line_MHz": 0.182}}}, "structure": {"cell": {"a": 7.512, "b": 9.651, "c": 3.764}, "sites": [["Th", "4i", 0, 0.1979, 0], ["W", "4g", 0.329, 0, 0], ["B", "4h", 0.1292, 0, 0.5], ["B", "4j", 0, 0.4101, 0.5], ["B", "8q", 0.2203, 0.3439, 0.5]], "relaxed_in": "r²SCAN", "starting_structure": "a calculated one from the Materials Project"}, "ground_state": {"method": "r²SCAN", "program": "dft", "energy_above_hull_meV_per_atom": 0, "magnetic_order": "none"}, "notes_on_the_results": {"notes": ["By Löwdin's projections, B1's p orbital along the axis of Vzz holds 0.93 electrons, and the two across it 0.80 each on average; B2's p orbital along the axis of Vzz holds 0.87 electrons, and the two across it 0.86 each on average; B3's p orbital along the axis of Vzz holds 0.85 electrons, and the two across it 0.84 each on average. These counts move charge from anions to cations, so they compare only between sites with like neighbours, and to about 0.03 electron. In our tests an imbalance of under 0.2 electron followed the gradient poorly.", "At Th and W, a coarser mesh of k-points may change the gradient by up to a quarter, or by 0.04 × 10²¹ V/m² where it is small.", "Where the asymmetry is near 1, Vzz's sign and axis say little."]}, "run_times": {"this_property": ["r²SCAN single point with electric field gradients (12 atoms, 1,458 k-points): 11 s on 16 vCPUs (AMD EPYC).", "r²SCAN single point with electric field gradients (12 atoms, 640 k-points): 15 s on 4 vCPUs (AMD EPYC).", "r²SCAN single point (12 atoms, 640 k-points): 21 s on 4 vCPUs (AMD EPYC).", "Together these used 5.3 vCPU-minutes."]}}